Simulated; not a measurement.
{"fragment": "Ru(acac)2(CO)2", "formula": "RuC12H14O6", "abbreviations": {"acac": "acetylacetonate, C5H7O2"}, "face": "RuAl(100)", "about": "Part of a network of reactions for the thermal atomic layer deposition of RuAl on itself. The slab was cut from the crystal at rev-vdW-DF2's lattice (a = 2.993 Å), and is 8.8 Å thick, with its lowest 57% of atoms held and Al outermost. In rev-vdW-DF2 it had the lowest surface energy of 8 endings of 5 low-index faces that aren't polar, each in its smallest cell, at chemical potentials midway between those of the film's equilibria with its two neighbouring solids. In rev-vdW-DF2's tests of this slab with Cl, CO and an adatom, a finer k-mesh than the energies' moved an energy of adsorption by up to 0.02 eV (0.9%), a wider cell (where the site was the same) by 0.02 eV (0.9%), and more held layers by 0.02 eV (1.2%), where the percentages are of those energies' mean size.", "method": "Plane-wave PAW DFT. rev-vdW-DF2 made the structures and vibrations, from starts that learned potentials proposed, and r²SCAN+rVV10, optB88-vdW and RPBE are single points on those structures. optB88-vdW is close kin to rev-vdW-DF2, so their agreement shows little, and RPBE has no dispersion, so it binds large fragments too weakly. A star marks what is adsorbed. Each fragment is alone in its cell on a clean face, where a film that grows is crowded and rough. Energies are electronic, with no zero-point energy unless they say so. The slab is Al72Ru54, with its lowest 72 atoms held, in a cell of 1.61 nm² by 30 Å, with a dipole correction. Its k-mesh is 2×2 shifted for structures and 3×3 for energies, which are extrapolated from a Gaussian smearing of 0.2 eV. Each energy had a search for lower electronic states. rev-vdW-DF2's also tested for a magnet, and the other methods have spin only where it found one. Free molecules and solids were relaxed in rev-vdW-DF2 too, in cells and meshes of their own, and each method has one cutoff for them and the slab. Atoms count as bonded within 1.22 times the sum of their covalent radii plus 0.1 Å, and hollows of different stacking aren't told apart. Wavenumbers are with the slab held still, so by the reduced mass the stretch of a bond to one of its atoms is too low, by up to about half where that atom is much the lighter.", "search": "The learned potential PET-MAD relaxed 112 starts, which were made by bringing the free molecule down onto the face, so a form that lies behind a barrier isn't among them. It then tried 96 changes to the lowest. Another learned potential relaxed 144 more starts. DFT relaxed 7 of the proposed structures. Its state came from none of those searches' starts, but from a second search or a saddle's descent. Its metal stayed off the slab. ", "known_errors": ["Against 9 binding energies of H, O and small molecules on Ru, Rh and Ir, derived from measurements, the mean absolute error was 0.33 eV (29% of the mean size) in rev-vdW-DF2, 0.49 (43%) in r²SCAN+rVV10, 0.33 (29%) in optB88-vdW and 0.29 (25%) in RPBE. In rev-vdW-DF2, all of them were too strong. RPBE's error is mostly that of NH₃ and two alkanes, which it binds too weakly or not at all. In rev-vdW-DF2, 7 differences between them of over 0.2 eV (0.61 on average) were 25% off, and 100% had the right sign. So rev-vdW-DF2 missed our pass mark (0.2 eV and 25%, with differences under 50% off and 85% right in sign). Trends between faces are barely tested. No measured case had a halogen, a precursor or a large ligand, or was on Mo or a compound.", "In all 26 whole reactions that were checked against tabulated enthalpies (of metal halides, carbonyls and RuO₄), all four methods put the way from the gaseous precursor to the film too far uphill, by a mean 1.6 to 1.9 eV a molecule (47% to 57% of the mean size). Their spread doesn't show this error, and how it's shared among the steps is unknown.", "A random 75 early fragments were searched again, about three times as hard and from another seed. In rev-vdW-DF2 that found a state over 0.1 eV lower (3% of a mean formation energy) in 6 of them, by at most 0.8 eV. The larger ones among them had had about 50 to 65 starts on PET-MAD, where later ones have 112."], "adsorption_energy_eV": {"reaction": "Ru(acac)2(CO)2(g) → Ru(acac)2(CO)2*", "rev-vdW-DF2": -4.51, "r²SCAN+rVV10": -4.46, "optB88-vdW": -4.86, "RPBE": -2.2, "range": "2.66 eV, 66% of their mean size (0.40 eV without RPBE)", "signs": "agree"}, "formation_energy_eV": {"reaction": "Ru(solid) + 12 CH4(g) + 6 H2O(g) → Ru(acac)2(CO)2* + 23 H2(g)", "rev-vdW-DF2": 9.9, "r²SCAN+rVV10": 11.74, "optB88-vdW": 8.92, "RPBE": 14.26, "range": "5.34 eV, 48% of their mean size (2.82 eV without RPBE)", "signs": "agree"}, "desorption": {"about": "Whole, by detailed balance with an ideal gas, assuming that every collision sticks with no barrier, on 15 sites a nm². It may react sooner. The adsorbate's atoms vibrate harmonically on a rigid slab, with imaginary modes and those under 50 cm⁻¹ raised to that, which understates the entropy of what is loosely bound.", "°C": [200, 300, 400], "rev-vdW-DF2_zero_point_change_on_adsorbing_eV": -0.09, "free_energy_of_adsorption_at_10_Pa_eV": {"rev-vdW-DF2": [-2.93, -2.59, -2.25], "r²SCAN+rVV10": [-2.88, -2.54, -2.2], "optB88-vdW": [-3.28, -2.94, -2.6], "RPBE": [-0.62, -0.28, 0.06]}, "log10_rate_constant_per_s": {"rev-vdW-DF2": [-27.6, -19.2, -13.3], "r²SCAN+rVV10": [-27.0, -18.7, -12.9], "optB88-vdW": [-31.3, -22.3, -15.9], "RPBE": [-3.0, 1.1, 4.0], "range": [28.3, 23.4, 19.9], "range_without_RPBE": [4.3, 3.6, 3.0]}}, "in_rev-vdW-DF2": {"bonded": "O to 1 Al (×4); C to 1 Al", "bonds_to_the_slab_Å": {"O7–Al(s)": [1.81], "O15–Al(s)": [1.79], "O21–Al(s)": [1.81], "C24–Al(s)": [2.11], "O29–Al(s)": [1.82]}, "own_bonds_Å": {"Ru1–C6": 2.04, "C2–C6": 1.5, "Ru1–O7": 2.17, "C6–O7": 1.39, "Ru1–C8": 2.41, "C6–C8": 1.46, "C8–C10": 1.4, "C10–C11": 1.5, "C10–O15": 1.3, "C16–C20": 1.51, "C20–O21": 1.34, "C20–C22": 1.39, "C22–C24": 1.49, "C24–C25": 1.52, "Ru1–O29": 2.27, "C24–O29": 1.46, "Ru1–C30": 1.83, "C30–O31": 1.17, "Ru1–C32": 1.84, "C32–O33": 1.17}, "bader_charge_e": -3.44, "bader_charges_e": {"Ru1": 0.89, "C2": 0.05, "C6": 0.44, "O7": -1.32, "C8": -0.12, "C10": 0.73, "C11": 0.01, "O15": -1.39, "C16": 0.02, "C20": 0.55, "O21": -1.35, "C22": -0.19, "C24": -0.06, "C25": 0.03, "O29": -1.28, "C30": 0.86, "O31": -1.15, "C32": 0.87, "O33": -1.13}, "work_function_eV": {"clean": 3.39, "with_it": 3.96}, "largest_move_of_a_slab_atom_Å": 0.2, "wavenumbers_cm-1": "31 39 49 55 64 75 85 91 94 100 108 113 130 140 166 171 173 191 196 201 229 236 253 257 270 296 332 341 354 359 388 413 435 447 459 460 495 506 519 531 551 559 593 598 632 657 675 773 810 828 880 881 925 937 984 991 998 1001 1005 1015 1027 1047 1137 1160 1174 1226 1242 1327 1337 1339 1344 1355 1405 1407 1410 1417 1420 1424 1427 1433 1440 1513 1522 1889 1968 2892 2895 2895 2936 2950 2956 2980 2982 2993 3020 3028 3034 3039 3077", "poses_and_their_eV_above_it_on_the_structures_mesh": [["O to 1 Al (×4); C to 1 Al", 0.0], ["Ru to 1 Al; O to 1 Al (×5)", 0.43], ["O to 1 Al (×4); C to 1 Al (×2)", 1.02], ["C to 1 Al (×3); O to 1 Al (×3)", 1.63], ["Ru to 1 Al; C to 1 Al (×2); O to 1 Al (×3); C to 2 Al and 1 Ru", 1.68], ["C to 1 Al; O to 1 Al (×2)", 2.33]], "structure_Å": "Ru1 0.00 0.00 3.31; C2 -1.87 2.55 3.86; H3 -2.83 2.96 3.52; H4 -1.88 2.54 4.96; H5 -1.06 3.21 3.52; C6 -1.68 1.16 3.33; O7 -1.35 1.05 1.98; C8 -2.35 -0.02 3.87; H9 -2.36 -0.08 4.96; C10 -3.11 -0.98 3.20; C11 -3.60 -2.20 3.92; H12 -4.70 -2.20 3.92; H13 -3.24 -2.25 4.96; H14 -3.26 -3.09 3.37; O15 -3.51 -0.86 1.97; C16 -0.94 -5.35 3.19; H17 -1.68 -5.89 2.56; H18 -1.49 -4.99 4.08; H19 -0.16 -6.04 3.51; C20 -0.40 -4.15 2.44; O21 -1.34 -3.36 1.93; C22 0.96 -3.90 2.42; H23 1.57 -4.66 2.93; C24 1.72 -2.68 2.05; C25 2.79 -2.34 3.09; H26 3.48 -3.19 3.23; H27 2.34 -2.10 4.07; H28 3.38 -1.47 2.76; O29 0.86 -1.52 1.86; C30 1.36 1.23 3.36; O31 2.19 2.05 3.45; C32 0.49 -0.51 5.01; O33 0.73 -0.78 6.12; Al(s) -1.52 1.14 0.18; Al(s) -3.60 -0.95 0.19; Al(s) -1.50 -3.05 0.15; Al(s) 2.61 -3.04 0.16; Al(s) 0.61 -1.02 0.13"}, "run_times": ["a search for a fragment's poses with the learned potential PET-MAD (159 atoms): 1,944 s on 16 vCPUs (AMD EPYC).", "relaxations with a learned potential, and not DFT (159 atoms): 43 s on one shared H100.", "rev-vdW-DF2 relaxation of a slab, 8 runs (126 to 159 atoms): 84 to 1,130 s each on 16 vCPUs (AMD EPYC, Intel Xeon).", "rev-vdW-DF2 single point on a slab, with a search for lower electronic states, 3 runs (126 to 159 atoms): 59 to 556 s each on 16 vCPUs (AMD EPYC).", "r²SCAN+rVV10 single point on a slab, with a search for lower electronic states, 2 runs (126 to 159 atoms): 273 to 366 s each on 16 vCPUs (AMD EPYC).", "optB88-vdW single point on a slab, with a search for lower electronic states, 2 runs (126 to 159 atoms): 100 to 304 s each on 16 vCPUs (AMD EPYC, Intel Xeon).", "RPBE single point on a slab, with a search for lower electronic states, 2 runs (126 to 159 atoms): 68 to 243 s each on 16 vCPUs (AMD EPYC, Intel Xeon).", "rev-vdW-DF2 force constants of an adsorbate by finite differences in the DFT code, 6 runs (159 atoms): 1,115 to 1,774 s each on 16 vCPUs (AMD EPYC, Intel Xeon)."]}